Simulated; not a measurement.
{"formula": "SrYCuSe2S", "space_group": "Cmcm", "property": "electronic permittivity and Born charges", "method": {"name": "HSE06 perturbation theory, with the ions held, on the structure from r²SCAN", "program": "dft", "known_error": "In our tests of HSE06 on 19 crystals without moments, the electronic permittivity was typically 2% from the measured one, and at worst 35% too low."}, "notes": ["Those differ slightly, which adds to the error of any difference between the runs, and can by itself fail a check.", "The indices and the reflectance, at normal incidence, hold well below the gap and above the vibrations, and the polarisability is by Clausius and Mossotti's relation. A single permittivity is a mean over directions, and the single index and the reflectance follow from the mean electronic permittivity. The principal indices are listed lowest first, and the birefringence is their spread.", "Tensors have x along a and y in the plane of a and b, and a Born tensor is that of the atom at its site's listed position, with a row for each direction of the field.", "The structure's stability wasn't tested in HSE06.", "The remaining notes are on the crystal's structure and ground state.", "r²SCAN puts Cu's and Ag's filled d levels too high, so such a compound's gap is typically 0.6 to 1.1 eV too narrow, and can close."], "caution": "Some of these results are doubtful; see the notes after them.", "structure": {"cell": {"a": 4.041, "b": 13.399, "c": 10.32}, "sites": [["Sr", "4c", 0, 0.2613, 0.25], ["Y", "4a", 0, 0, 0], ["Cu", "4c", 0, 0.5253, 0.25], ["Se", "8f", 0, 0.3586, 0.5661], ["S", "4c", 0, 0.9294, 0.25]], "relaxed_in": "r²SCAN", "starting_structure": "a calculated one from the Open Quantum Materials Database"}, "values": {"electronic_permittivity": 6.21, "refractive_index": 2.49, "principal_refractive_indices": [2.417, 2.521, 2.537], "birefringence": 0.12, "reflectance_below_the_gap": 0.183, "electronic_polarisability_Å3_per_formula_unit": 21.2, "electronic_permittivity_tensor": [[6.44, 0, 0], [0, 5.84, 0], [0, 0, 6.36]], "born_charges_e": [{"site": "Sr", "mean": 2.82, "tensor": [[2.51, 0, 0], [0, 3.31, 0], [0, 0, 2.63]]}, {"site": "Y", "mean": 3.68, "tensor": [[4.27, 0, 0], [0, 2.53, 0.41], [0, 0.34, 4.23]]}, {"site": "Cu", "mean": 0.5, "tensor": [[0.56, 0, 0], [0, 0.5, 0], [0, 0, 0.45]]}, {"site": "Se", "mean": -2.3, "tensor": [[-2.6, 0, 0], [0, -2.18, 0.24], [0, 0.38, -2.12]]}, {"site": "S", "mean": -2.4, "tensor": [[-2.15, 0, 0], [0, -1.97, 0], [0, 0, -3.08]]}]}, "ground_state": {"method": "r²SCAN", "program": "dft", "energy_above_hull_meV_per_atom": 0, "magnetic_order": "none"}, "notes_on_the_results": {"notes": ["The field's k-mesh was a little too coarse. So HSE06's response is corrected by two thirds of the change that r²SCAN shows from that mesh to a converged one, since HSE06's electronic permittivity changed by about that share in our tests. Uncorrected, the mean electronic permittivity is 6.07.", "Where the gap without exact exchange is narrow or closed, as it is here, HSE06's electronic permittivity can be far off."]}, "run_times": {"this_property": ["HSE06 single point (12 atoms, 24 k-points): 18 s on 16 vCPUs (AMD EPYC).", "HSE06 DFPT permittivity and Born charges with their ground state (12 atoms, 24 k-points): 25 min on 16 vCPUs (AMD EPYC).", "r²SCAN DFPT permittivity and Born charges with their ground state (12 atoms, 24 k-points): 61 s on 16 vCPUs (AMD EPYC).", "r²SCAN DFPT permittivity and Born charges with their ground state (12 atoms, 81 k-points, further k-points of its own for the field's response): 55 s on 16 vCPUs (AMD EPYC).", "Together these used 7.3 vCPU-hours."]}}